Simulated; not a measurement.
{"formula": "Mn2In2O7", "space_group": "Fd-3m", "property": "lattice thermal conductivity", "of": {"temperature_K": 600}, "method": {"name": "the phonons' Boltzmann equation with three-phonon, four-phonon and isotope scattering but none by spins, and wave-like tunnelling between branches, on forces from r²SCAN+U", "program": "The DFT code, phono3py 4.13 and FourPhonon 1.3, with our own scripts for the force constants", "known_error": "In our tests near 300 K, some in PBEsol, crystals that were too anharmonic for this method or had imaginary modes came out at 0.3 to 4 times the measured value."}, "notes": ["The crystal is taken as perfectly ordered, and any mixing of its elements on one kind of site, as in a solid solution, would usually lower the conductivity, and greatly if their masses differ widely.", "The forces are those of the ferromagnetic state that was calculated, at 0 K. Heat that the spins carry is left out, and so is their scattering of phonons. That scattering would lower the lattice's part, above all where the spins are disordered. In our test at 300 K, MnF₂, MnO and MnTe, and NiO and Fe₂O₃ with a U, came out at 0.7 to 1.4 times their measured conductivities, but Cr₂O₃ at 3.4 times.", "Wavevectors q are in the reciprocal axes of the conventional cell.", "The remaining notes are on the crystal's structure and ground state.", "In our tests on oxides, the gap in r²SCAN with a U missed measured ones by 0.5 eV on average, and was about as often too wide as too narrow.", "r²SCAN+U can choose the wrong magnetic order, or give one to a crystal that really has none."], "caution": "Some of these results are doubtful; see the notes after them.", "structure": {"origin_choice": 2, "cell": {"a": 9.734}, "sites": [["Mn", "16c", 0, 0, 0], ["In", "16d", 0.5, 0.5, 0.5], ["O", "8b", 0.375, 0.375, 0.375], ["O", "48f", 0.3309, 0.125, 0.125]], "relaxed_in": "r²SCAN+U (U = 1.7 eV on Mn)", "starting_structure": "a calculated one from the Materials Project"}, "values": {"conductivity_W_per_m_K": null}, "ground_state": {"method": "r²SCAN+U", "program": "dft", "energy_above_hull_meV_per_atom": 0, "magnetic_order": "ferromagnetic"}, "notes_on_the_results": {"notes": ["The conductivity isn't settled, since at 600 K the calculated widths of its phonons are on average 9.0% of their frequencies, and we trust this perturbation theory only up to 8%. The fitted force constants give no imaginary phonon.", "The solution itself came to 2.12 W/(m K), as a mean over directions. That and the figures below may be far off, and count as no values. In our tests, crystals that were too anharmonic mostly came out at 0.4 to 0.9 times their measured conductivities, but CuI at 4 times. The force constants were fitted to the forces in 32 randomly displaced supercells, with Born charges found by perturbation theory with PBEsol+U, on the crystal as relaxed in that, with a U of 3.9 eV on Mn.", "The heat capacity is 3.64 MJ/(m³ K). In displacements as large as classical thermal motion's, the cubic forces are 18% of the harmonic ones. The strongest bonds set that figure, which says little of a loosely held atom. Over all the modes, most of which carry little heat, the phonons' widths are on average 9.0% of their frequencies. Four-phonon collisions make 26% of the scattering of those that carry the heat.", "Half of the heat is carried by phonons below 75 cm⁻¹, and nine tenths below 468, in a spectrum that reaches 777. Half is carried by free paths of over 5.0 nm, in modes that hold 0.64% of the heat capacity. Half is carried by phonons that are faster than 3.2 km/s, and half by those that live longer than 1.4 ps. These medians follow whichever modes still carry the heat, so more scattering can raise them.", "By frequency, in steps of 100 cm⁻¹ from zero, the shares of the heat are 56, 14, 8, 7, 8 and 4%, with 3% above 600. By branch, counted from the lowest at each wavevector, the first 6 carry 19, 22, 6, 1, 5 and 5%, and the other 60 together 42%.", "These are the 8 modes with the largest shares of the heat on this mesh of 343 wavevectors, each with its number of equivalent wavevectors, its frequency, speed and lifetime, and their joint share: branch 2 at q = (1/7, 1/7, 1/7), ×8, 35 cm⁻¹, 3.9 km/s, 11 ps, 11.2%; branch 1 at q = (1/7, 1/7, 1/7), ×8, 35 cm⁻¹, 3.9 km/s, 11 ps, 11.2%; branch 3 at q = (1/7, 1/7, 1/7), ×8, 61 cm⁻¹, 6.8 km/s, 1.6 ps, 5.1%; branch 2 at q = (2/7, 2/7, 0), ×12, 56 cm⁻¹, 3.2 km/s, 5.4 ps, 4.4%; branch 5 at q = (2/7, 0, 0), ×6, 73 cm⁻¹, 6.8 km/s, 1.9 ps, 4.3%; branch 6 at q = (2/7, 2/7, 0), ×12, 96 cm⁻¹, 5.7 km/s, 1.4 ps, 3.5%; branch 7 at q = (3/7, 1/7, 1/7), ×24, 109 cm⁻¹, 4.7 km/s, 1.0 ps, 3.2%; branch 2 at q = (3/7, 1/7, 1/7), ×24, 61 cm⁻¹, 3.0 km/s, 2.0 ps, 2.6%. The modes nearest Γ also stand for the longer waves that the mesh misses, so their shares, and those of the lowest frequencies, depend on the mesh. The four-phonon rates are sampled at random, so the lifetime and share of a mode that is scattered mostly that way can be far off.", "It would be 27% higher without four-phonon scattering, the same with one isotope of each element, and the same by relaxation times. Tunnelling between modes gives 48% of it, or 1.0 W/(m K), which is left out of the shares of the heat above. Our own correction for the longest sound waves, which phono3py's mesh samples poorly, gives 9% of the conductivity. In grains of 100 nm, whose walls scatter every phonon, it is 1.98 W/(m K), or 93% as much. Of the heat in those grains, tunnelling aside, half is carried below 96 cm⁻¹ and nine tenths below 480, and the lowest three branches carry 41%. Tunnelling isn't calculated again for the mean values without four-phonon scattering, with one isotope of each element and in grains, but is held at 1.0 W/(m K).", "By the fitted force constants, the lowest optical mode at Γ is 69 cm⁻¹, with 100% of its kinetic energy on In; and the lowest mode of the waves that double the cell, at L, is 69 cm⁻¹, moving the atoms mostly across the wavevector, with 100% of its kinetic energy on In.", "At 600 K its phonons are strongly damped. Heat then also shifts their frequencies, which is left out, and can change the value by a third or more.", "A separate calculation of its harmonic spectrum, by frozen waves, found no imaginary mode at its own wavevectors.", "The remaining notes are on the crystal's structure and ground state.", "The gap depends on the magnetic order: on the k-points of the final runs in r²SCAN+U, an order with opposed spins at +12.9 meV per Mn has a gap about 0.4 eV wider than the given order's."]}, "run_times": {"this_property": ["Drawing of randomly displaced supercells: 2 s on 4 vCPUs (Intel Xeon).", "r²SCAN+U single point, 36 runs (spin-polarised): from 22 s (66 atoms, 9 k-points) to 1.9 min (110 atoms, 16 k-points) on 16 vCPUs (AMD EPYC), summing to 38 min.", "PBEsol+U single point, 2 runs (22 atoms, spin-polarised): 12 s (6×6×6 k-mesh) and 18 s (4×4×4 k-mesh) on 4 vCPUs (AMD EPYC).", "PBEsol+U relaxation (22 atoms, 4×4×4 k-mesh, spin-polarised, 5 steps): 20 s on 4 vCPUs (Intel Xeon 6975P-C).", "PBEsol+U single point with band energies, 6 runs (22 atoms, 6×6×6 k-mesh, spin-polarised): from 13 s (bands at 6 k-points) to 54 s (bands at 20 k-points) on 4 vCPUs, summing to 2.7 min.", "PBEsol+U DFPT permittivity and Born charges with their ground state (22 atoms, 4×4×4 k-mesh, 6×6×6 k-mesh for the field's response in a reduced basis, spin-polarised): 2.3 min on 16 vCPUs (AMD EPYC).", "phono3py and FourPhonon, phonon Boltzmann transport with three-phonon scattering and randomly sampled four-phonon processes, after a fit of force constants to given forces (22 atoms, 343 three-phonon q-points): 84 s on 16 vCPUs (AMD EPYC).", "Together these used 11 vCPU-hours."]}}